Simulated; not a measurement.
{"formula": "HfTi3In3", "space_group": "P6_3/m", "property": "altermagnetism and spin splitting", "method": {"name": "r²SCAN", "program": "dft", "known_error": "Its classing of a given order agreed with a second analysis for all 137 antiferromagnets in our tests, so it is as sure as the calculated order and structure."}, "notes": ["In the calculated order, spins are opposed in all of the Ti–Ti pairs at 2.96 Å and in none at 4.19 Å. The real crystal's pattern can be another.", "The values leave out spin–orbit coupling.", "The remaining notes are on the crystal's structure and ground state.", "r²SCAN can give a metal moments that are too large, or that the real one lacks, and can choose the wrong order."], "caution": "The crystal's structure or ground state is in some doubt; see the notes after the results.", "structure": {"cell": {"a": 8.147, "c": 4.827}, "sites": [["Hf", "2c", "1/3", "2/3", 0.25], ["Ti", "6h", 0.0224, 0.2203, 0.25], ["In", "6h", 0.4515, 0.3708, 0.25]], "relaxed_in": "r²SCAN", "starting_structure": "a calculated one from the Alexandria database"}, "values": {"is_altermagnet": false, "largest_spin_moment_within_a_sphere_μB": 0.91}, "ground_state": {"method": "r²SCAN", "program": "dft", "energy_above_hull_meV_per_atom": 90, "magnetic_order": "antiferromagnetic"}, "notes_on_the_results": {"notes": ["It isn't an altermagnet, since a translation takes one spin's atoms to the other's, which makes the two spins' bands the same at every k-point. None of the orders that were searched is one.", "The remaining notes are on the crystal's structure and ground state.", "In its magnetic order, a distortion shifts atoms by up to 0.02 Å, which is averaged out in the structure that is given."]}}